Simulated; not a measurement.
{"formula": "YNi2Al5", "space_group": "I4/mmm", "property": "orbital make-up of the electronic states", "method": {"name": "r²SCAN, with Löwdin's projections of the states", "program": "our DFT code", "known_error": "In our tests on 61 crystals, our DFT code and VASP agreed within 0.05 eV on a centre and 1 point on a share nine times in ten, but another choice of orbitals often changes a share by 10 to 60% of itself, and typically moves a centre by 0.1 eV, or by 0.3 for an early metal's d and 0.7 for a metal's p."}, "notes": ["Our DFT code projects the states on free atoms' orbitals, made orthogonal by Löwdin's method, and our own script averages over energy, so counts and shares are approximate.", "A shell's centre is the mean energy of the middle 80% of its filled states, over all its element's atoms, and its marks are the means around their 10% and 90% points. Its count includes its share of the bonds, so a formally empty shell has one too.", "Energies are from the Fermi level, and states are counted down to −12 eV, or −17 for Y 4d and Al 3p. A shell may have gaps between its marks, so its centre is a mean and needn't be a level. Weight in a distant band can pull a mark far out, and the centre too.", "Densities of states are of both spins, and are converged to about 5%, except beside narrow peaks and in dips. Those at the Fermi level are averaged over about 0.1 eV, so beside a steep edge they take in its tail.", "The rest of the states lies in shells that aren't named, such as most elements' outer s, or in no orbital, as between the atoms. Most metals' empty p shells aren't projected on, so their neighbours' counts and shares take in part of that weight.", "The d shell of Y is wide enough to take in part of the neighbours' states, so its weight in the filled states and at the Fermi level can be too high."], "caution": "The crystal's structure or ground state is in some doubt; see the notes after the results.", "values": {"filled_shells": {"Y 4d": {"electrons_per_atom": 2.7, "centre_eV": -2.14, "lower_mark_eV": -5.6, "upper_mark_eV": -0.4}, "Ni 3d": {"electrons_per_atom": 8.9, "centre_eV": -2.3, "lower_mark_eV": -3.8, "upper_mark_eV": -1.0}, "Al 3p": {"electrons_per_atom": 2.2, "centre_eV": -3.52, "lower_mark_eV": -7.5, "upper_mark_eV": -0.8}}, "states_at_the_fermi_level_per_eV_per_atom": 0.35, "mean_states_per_eV_per_atom_in_ranges_from_the_fermi_level": {"−1.5 to 0 eV": 0.59, "−0.3 to 0 eV": 0.39, "0 to 0.3 eV": 0.33, "0 to 1.5 eV": 0.25}, "shares_at_the_fermi_level_percent": {"Al 3p": 38, "Ni 3d": 30, "Y 4d": 20, "the rest": 12}, "states_at_the_fermi_level_per_eV_per_atom_of_its_element": {"Y 4d": 0.55, "Ni 3d": 0.42, "Al 3p": 0.21}}, "structure": {"cell": {"a": 4.09, "c": 14.851}, "sites": [["Y", "2a", 0, 0, 0], ["Ni", "4e", 0, 0, 0.2376], ["Al", "2b", 0, 0, 0.5], ["Al", "8g", 0, 0.5, 0.1529]], "relaxed_in": "r²SCAN", "starting_structure": "a calculated one from the Alexandria database"}, "ground_state": {"method": "r²SCAN", "program": "our DFT code", "energy_above_hull_meV_per_atom": 83, "magnetic_order": "none"}, "notes_on_the_results": {"notes": ["Within 1.5 eV of the Fermi level the density of states, per eV and atom and averaged over about 0.1 eV, is highest (0.72) at −1.00 eV. Within 1.5 eV of the Fermi level it is lowest (0.18) at +0.95 eV.", "The remaining notes are on the crystal's structure and ground state.", "Another structure of this formula, one built by analogy with a form of CeNi₂Al₅, in space group Immm, lies 72 meV per atom below the crystal."]}, "run_times": {"this_property": ["Our DFT code, r²SCAN single point with density of states (8 atoms, 9×9×9 k-mesh, 17×17×17 k-mesh for the density of states): 14 s on 16 vCPUs (Intel Xeon)."]}}